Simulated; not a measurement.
{"title": "On fluorinated rutile SnO₂(110), with 9.3 F per nm², one Sn atom takes 3 H in exchange for the surface's halide", "sort": "ligand exchange", "process": "A model of a step in thermal atomic layer etching. Materials and reagents are varied systematically, so this pair needn't be a known or workable etch.", "surface": "fluorinated rutile SnO₂(110), with 9.3 F per nm². The reacting atom is one of the top Sn atoms, chosen for its bonds to F. It starts with 5 O and 1 F as neighbours, of which 1 F is terminal.", "notation": "Each energy is that of its equation's right side less the left, so it's negative where energy is released. What isn't in square brackets is a gas.", "series": [{"series": "On fluorides and fluorinated surfaces, a metal atom takes 3 H in exchange for the surface's halide", "what_changes": "the surface", "here": "fluorinated rutile SnO₂(110), with 9.3 F per nm²"}, {"series": "On fluorinated rutile SnO₂(110), with 9.3 F per nm², one Sn atom takes 3 of an anionic ligand in exchange for the surface's halide", "what_changes": "the ligand", "here": "H"}, {"series": "On fluorinated rutile SnO₂(110), with 9.3 F per nm², one Sn atom takes one H after another", "what_changes": "their number", "here": 3}], "method": {"slab": "The slab was cut from the bulk crystal, with 4 trilayers, of which the lowest 2 are held. Some of the top layer's O were each exchanged for two F, at places that were sought with the learned potential PET-MAD and ranked in r²SCAN+rVV10. Its back has the same ending, which is held too. For this record DFT relaxed all but the 78 held atoms of the slab's 156 (Sn₄₈O₈₄F₂₄), in a periodic cell of 11.71 by 11.71 Å at 70° (1.29 nm²) that is 35 Å high.", "dft": "Plane-wave PAW DFT in our DFT code, with a cutoff of 570 eV (around which the plane waves fade out), the Γ point alone, Gaussian smearing of 0.02 eV and a dipole correction. Each gas is one molecule in a box, at the same cutoff. Structures were converged on r²SCAN+rVV10's own forces, to 0.03 eV/Å unless a doubt says otherwise, by our optimiser, in which a learned potential only chooses the next point. Each energy is then a single point with a search for lower electronic states, magnetic ones included. The values in HSE06-D3(BJ), rev-vdW-DF2, RPBE and ωB97M-V are such single points on r²SCAN+rVV10's structures, and not those methods' own minima or saddles. RPBE has no dispersion term, so can put a state that dispersion binds, as it does a large adsorbed molecule, far too high.", "search": "Each changed surface was searched with the potential PET-MAD-S 1.6, learned from r²SCAN without spin, with D3(BJ) added, in 432 to 768 relaxations from random starts, short hot dynamics, ligands placed anew and hops of anions. Only forms in which every ligand is whole and bonded to the reacting atom, and no other metal atom has moved by over 1.6 Å, were counted. Those counts include a deeper search, from new starts and with more moves of anions, for the surface with 2 H on its Sn atom and 2 F fewer, the surface with 3 H on its Sn atom and 3 F fewer and the surface without its Sn atom and 4 F. The vacancy was also searched without the limit on moves, which gained 0.1 eV at most. More starts were then made from these states' forms and their relatives' (with other ligands, or more or fewer, on this slab or a like one), and most were first relaxed and ranked with a second learned potential. Such a start led DFT to the given form of [the surface with 3 H on its Sn atom and 3 F fewer]. This record's counts and times leave out that ranking, and the starts that weren't kept. Molecules' shapes and spins were searched with the learned potential OrbMol-v2. DFT relaxed the lowest one or few of each, and its own lowest is given. A lower form may exist."}, "known_errors": ["This sort missed our check against the temperatures at which chlorosilanes and TiCl₄ begin to etch fluoride powders, which tests only an order. Over 17 cases, the energy of an atom's whole removal from one flat face in r²SCAN+rVV10 put 28 of 38 like pairs (74%) in the measured order, where the mark was 75% and chance gives 50%. Those cases rest on seven slabs, and no other ligand or sort of surface was tested.", "A search with twice the effort and another seed led DFT to a form of one of the changed surfaces over 0.1 eV lower in 11 of 46 repeated cases (by up to 1.33 eV). Those repeats were made without any deeper search. On halides, slabs with 1.5 to 2.1 times the atoms changed 12 cases' energies by 0.076 eV on average (2.1% of their mean size), and by at most 0.22. VASP, on the same structures and where it found the same total moments, changed 26 cases' energies by 0.035 eV on average (1.3% of their mean size), and by at most 0.18. A finer k-mesh changed 24 cases' energies by 0.007 eV on average (0.2% of their mean size), and by at most 0.08.", "With two or more ligands on the atom, one search alone can miss a far lower form. ", "Molecules and crystals passed our check of the changes between like cases, against measured or tabulated enthalpies, which include the vibrations that these energies lack. r²SCAN+rVV10's mean errors, with their shares of the enthalpies' mean size, were 0.17 eV (5%) for 19 sublimations of halides, 0.10 eV (9%) for 13 gaseous dimers and adducts, 0.31 eV (33%) for 9 gas reactions that each exchange two to four F for Cl (half of it from InF₃ alone) and 0.33 eV (35%) for 4 reactions that form gaseous acetylacetonates. In the first two groups its values mostly lie above the enthalpies. On r²SCAN+rVV10's structures the four shares were 4, 8, 50 and 52% in HSE06-D3(BJ); 11, 10, 39 and 46% in rev-vdW-DF2; 43, 42, 41 and 53% in RPBE; 4, 5, 35 and 24% in ωB97M-V.", "Energies are electronic ones, extrapolated to no smearing, with no zero-point, thermal or entropy terms and no spin–orbit coupling. They hold for this slab and coverage, and the slab's size wasn't varied for this case.", "These are differences between minima. No barrier was calculated, nor any decomposition of the ligands, and each gas is the one written molecule, though some would condense or form larger ones."], "doubts": ["Binding on this face changes with the number of layers. On the bare slab, split water is bound about 0.1 eV (6%) more weakly than with five or six."], "values": [{"quantity": "energy to take up the last ligand from its acid", "definition": "[the surface with 2 H on its Sn atom and 2 F fewer] + H₂ → [the surface with 3 H on its Sn atom and 3 F fewer] + HF", "eV": {"r²SCAN+rVV10": 1.87, "HSE06-D3(BJ)": 1.6, "rev-vdW-DF2": 1.33, "RPBE": 0.33, "ωB97M-V": 1.61}, "agreement": "The 4 methods with dispersion agree on the sign, and span 0.54 eV, or 29% of r²SCAN+rVV10's value. RPBE, without dispersion, has the same sign as r²SCAN+rVV10."}, {"quantity": "energy for the atom to leave with its ligands", "definition": "[the surface with 3 H on its Sn atom and 3 F fewer] → [the surface without its Sn atom and 4 F] + SnH₃F", "eV": {"r²SCAN+rVV10": 2.11, "HSE06-D3(BJ)": 2.17, "rev-vdW-DF2": 1.73, "RPBE": 0.94, "ωB97M-V": 2.19}, "agreement": "The 4 methods with dispersion agree on the sign, and span 0.46 eV, or 22% of r²SCAN+rVV10's value. RPBE, without dispersion, has the same sign as r²SCAN+rVV10."}, {"quantity": "energy for the atom to leave as its plain halide", "definition": "[the starting surface] → [the surface without its Sn atom and 4 F] + SnF₄", "eV": {"r²SCAN+rVV10": 5.96, "HSE06-D3(BJ)": 5.73, "rev-vdW-DF2": 4.69, "RPBE": 2.67, "ωB97M-V": 5.98}, "agreement": "The 4 methods with dispersion agree on the sign, and span 1.29 eV, or 22% of r²SCAN+rVV10's value. RPBE, without dispersion, has the same sign as r²SCAN+rVV10."}, {"quantity": "energy of the whole removal from this site", "definition": "[the starting surface] + 3 H₂ → [the surface without its Sn atom and 4 F] + SnH₃F + 3 HF", "eV": {"r²SCAN+rVV10": 7.05, "HSE06-D3(BJ)": 6.26, "rev-vdW-DF2": 5.64, "RPBE": 3.48, "ωB97M-V": 6.71}, "agreement": "The 4 methods with dispersion agree on the sign, and span 1.41 eV, or 20% of r²SCAN+rVV10's value. RPBE, without dispersion, has the same sign as r²SCAN+rVV10."}, {"quantity": "energy to take up the last ligand from another reagent", "definition": "[the surface with 2 H on its Sn atom and 2 F fewer] + SiH₄ → [the surface with 3 H on its Sn atom and 3 F fewer] + SiH₃F", "eV": {"r²SCAN+rVV10": 0.72, "HSE06-D3(BJ)": 0.6, "rev-vdW-DF2": 0.23, "RPBE": -0.64, "ωB97M-V": 0.51}, "agreement": "The 4 methods with dispersion agree on the sign, and span 0.49 eV, or 68% of r²SCAN+rVV10's value. RPBE, without dispersion, has the opposite sign to r²SCAN+rVV10."}, {"quantity": "energy of the whole removal from this site by that reagent", "definition": "[the starting surface] + 3 SiH₄ → [the surface without its Sn atom and 4 F] + SnH₃F + 3 SiH₃F", "eV": {"r²SCAN+rVV10": 3.58, "HSE06-D3(BJ)": 3.26, "rev-vdW-DF2": 2.34, "RPBE": 0.56, "ωB97M-V": 3.4}, "agreement": "The 4 methods with dispersion agree on the sign, and span 1.24 eV, or 35% of r²SCAN+rVV10's value. RPBE, without dispersion, has the same sign as r²SCAN+rVV10."}], "notes": ["In the search for the surface with 2 H on its Sn atom and 2 F fewer, the learned potential met a form 3.39 eV below its own lowest, in which a ligand broke up or bonded to another atom than a metal's, and which DFT didn't calculate. That form was passed over, so the state may be metastable.", "With 2 H, 1 of the surface's own O has changed site. That state's energy includes this, on which the methods can differ much.", "In the search for the surface with 3 H on its Sn atom and 3 F fewer, the learned potential met a form 4.80 eV below the given one, in which a ligand broke up or bonded to another atom than a metal's, and which DFT didn't calculate. That form was passed over, so the state may be metastable.", "With 3 H, 2 of the surface's own O have changed site. That state's energy includes this, on which the methods can differ much.", "With 3 H, the Sn atom has moved 5.9 Å from its site, and is already partly removed."], "states": {"about": "All of these are r²SCAN+rVV10's, unless a key names another method. An atom's number is its place in the cell, and a bonded neighbour is any atom within about 1.3 times the sum of the covalent radii. A slab's gap and edges are those of the whole thin slab at its k-points, surface states and underside included, so they aren't the material's own. Where a molecule has no bound empty level, its LUMO is a state of its box. The dipole is the whole cell's, and is positive where its positive end is on top. Numbers differ from state to state. Positions are those of the reacting atom, its ligands and their bonded neighbours, or of the atoms around a vacancy, with the vacuum along +z.", "each": [{"state": "the starting surface", "formula": "Sn₄₈O₈₄F₂₄", "bonded_neighbours_Å": {"Sn139": "F151 1.90, O109 2.09, O123 2.09, O131 2.09, O127 2.09, O121 2.09"}, "bonds_that_tie_it_to_the_surface_Å": {"Sn139": [2.09, 2.09, 2.09, 2.09, 2.09]}, "bader_charges_e": {"Sn139": 2.65}, "gap_eV": {"r²SCAN+rVV10": 2.17, "HSE06-D3(BJ)": 3.29}, "band_edges_from_the_vacuum_eV": {"r²SCAN+rVV10": {"highest_filled": -9.93, "lowest_empty": -7.76}, "HSE06-D3(BJ)": {"highest_filled": -10.93, "lowest_empty": -7.64}}, "dipole_e_Å": -0.01, "positions_Å": "O109 7.16 0.92 16.07; O121 9.24 0.74 18.04; O123 6.62 -1.09 18.04; O127 5.08 1.10 18.04; O131 7.70 2.94 18.04; Sn139 7.16 0.92 18.15; F151 7.16 0.92 20.05"}, {"state": "the surface with 2 H on its Sn atom and 2 F fewer", "formula": "Sn₄₈H₂O₈₄F₂₂", "bonded_neighbours_Å": {"Sn139": "H155 1.69, O123 2.03, O109 2.07, O121 2.11, O127 2.12"}, "bonds_that_tie_it_to_the_surface_Å": {"Sn139": [2.03, 2.07, 2.11, 2.12]}, "ligands'_bonds_to_metal_atoms_Å": ["H: H155–Sn139 1.69", "H: H156–Sn136 2.08, H156–Sn139 2.31, H156–Sn144 2.03"], "rise_from_its_starting_place_Å": 0.02, "bader_charges_e": {"Sn139": 2.22, "H155": -0.2, "H156": -0.51, "sum over the ligands": -0.71}, "gap_eV": {"r²SCAN+rVV10": 1.94, "HSE06-D3(BJ)": 2.94}, "dipole_e_Å": 0.23}, {"state": "the surface with 3 H on its Sn atom and 3 F fewer", "formula": "Sn₄₈H₃O₈₄F₂₁", "other_starts_relaxed_by_dft_lie_higher_by_eV": [0.38], "bonded_neighbours_Å": {"Sn139": "H156 1.69, H155 1.70, H154 1.71, O123 2.07"}, "bonds_that_tie_it_to_the_surface_Å": {"Sn139": [2.07]}, "ligands'_bonds_to_metal_atoms_Å": ["H: H154–Sn139 1.71", "H: H155–Sn139 1.70", "H: H156–Sn139 1.69"], "rise_from_its_starting_place_Å": 3.2, "bader_charges_e": {"Sn139": 1.65, "H154": -0.33, "H155": -0.3, "H156": -0.24, "sum over the ligands": -0.87}, "gap_eV": {"r²SCAN+rVV10": 1.81, "HSE06-D3(BJ)": 2.88}, "band_edges_from_the_vacuum_eV": {"r²SCAN+rVV10": {"highest_filled": -7.68, "lowest_empty": -5.87}, "HSE06-D3(BJ)": {"highest_filled": -8.55, "lowest_empty": -5.68}}, "dipole_e_Å": 1.39, "positions_Å": "O123 6.53 -3.69 19.35; Sn139 6.89 -4.07 21.35; H154 6.08 -2.72 22.02; H155 6.05 -5.51 21.63; H156 8.57 -4.00 21.47"}, {"state": "H₂", "formula": "H₂", "bonded_neighbours_Å": {"H1": "H2 0.74"}, "bader_charges_e": {"H1": 0.0, "H2": 0.0}}, {"state": "HF", "formula": "HF", "bonded_neighbours_Å": {"H1": "F2 0.92"}, "bader_charges_e": {"H1": 0.72, "F2": -0.72}}, {"state": "the surface without its Sn atom and 4 F", "formula": "Sn₄₇O₈₄F₂₀", "other_starts_relaxed_by_dft_lie_higher_by_eV": [0.21, 0.46], "bonded_neighbours_Å": {"O109": "Sn85 1.97, Sn90 1.98", "O121": "Sn135 1.94, Sn143 1.95", "O131": "Sn136 1.94, Sn143 1.95", "O123": "Sn139 1.95, Sn133 1.95", "O127": "Sn139 1.95, Sn134 1.95", "Sn139": "O123 1.95, O127 1.95, O110 2.01, O126 2.16, O129 2.16", "Sn143": "O131 1.95, O121 1.95, O111 2.01, O122 2.11, O132 2.11", "Sn133": "O123 1.95, O128 2.04, O117 2.05, O115 2.06, F144 2.09, F149 2.15"}, "gap_eV": {"r²SCAN+rVV10": 1.68, "HSE06-D3(BJ)": 2.74}, "dipole_e_Å": 1.01, "positions_Å": "O109 7.17 0.92 16.01; O121 9.44 0.78 18.42; O123 6.51 -1.29 18.44; O127 4.86 1.07 18.44; O131 7.81 3.11 18.42; Sn133 7.75 -2.73 18.02; Sn139 4.66 -0.83 18.03; Sn143 9.67 2.67 18.02"}, {"state": "SnH₃F", "formula": "SnH₃F", "bonded_neighbours_Å": {"Sn1": "H2 1.70, H3 1.70, H4 1.70, F5 1.93"}, "bader_charges_e": {"Sn1": 1.71, "H2": -0.32, "H3": -0.32, "H4": -0.32, "F5": -0.74}, "homo_lumo_gap_eV": {"r²SCAN+rVV10": 7.01, "HSE06-D3(BJ)": 7.7}, "positions_Å": "Sn1 8.32 7.63 7.84; H2 9.23 6.70 6.75; H3 6.76 7.02 8.15; H4 9.17 8.09 9.24; F5 8.01 9.29 6.91"}, {"state": "SnF₄", "formula": "SnF₄", "bonded_neighbours_Å": {"Sn1": "F5 1.88, F4 1.88, F2 1.88, F3 1.88"}, "bader_charges_e": {"Sn1": 2.72, "F5": -0.68}}, {"state": "SiH₄", "formula": "SiH₄", "bonded_neighbours_Å": {"Si1": "H2 1.48, H4 1.48, H3 1.48, H5 1.48"}, "bader_charges_e": {"Si1": 2.77, "H5": -0.69}}, {"state": "SiH₃F", "formula": "SiH₃F", "bonded_neighbours_Å": {"Si1": "H3 1.48, H2 1.48, H4 1.48, F5 1.60"}, "bader_charges_e": {"Si1": 2.96, "H4": -0.7, "F5": -0.87}}]}, "run_times": ["r²SCAN+rVV10 relaxation in our DFT code, with the learned potential PET-MAD choosing the steps, 9 runs (151 to 156 atoms): 72 to 251 s each on 16 vCPUs (AMD EPYC, AMD EPYC 9755, Intel Xeon).", "r²SCAN+rVV10 single point in our DFT code, with a search for lower electronic states, 9 runs (151 to 156 atoms): 98 to 417 s each on 16 vCPUs (AMD EPYC, AMD EPYC 9755, Intel Xeon).", "search for low forms with the learned potential PET-MAD and D3(BJ), 9 runs (151 to 156 atoms): 1,248 to 5,797 s each on 16 vCPUs (AMD EPYC, Intel Xeon).", "search for low forms with the learned potential PET-MAD and D3(BJ) (156 atoms): 2,001 s on 32 vCPUs (Intel Xeon).", "rev-vdW-DF2 single point in our DFT code, with a search for lower electronic states, 5 runs (151 to 156 atoms): 67 to 197 s each on 16 vCPUs (AMD EPYC, AMD EPYC 9755, Intel Xeon).", "RPBE single point in our DFT code, with a search for lower electronic states, 5 runs (151 to 156 atoms): 55 to 121 s each on 16 vCPUs (AMD EPYC, AMD EPYC 9755, Intel Xeon, Intel Xeon 6975P-C).", "HSE06-D3(BJ) single point in our DFT code, with a search for lower electronic states (156 atoms): 15 s on one H200.", "ωB97M-V single point in our DFT code, with a search for lower electronic states (156 atoms): 35 s on one H200.", "HSE06-D3(BJ) single point in our DFT code, with a search for lower electronic states, 2 runs (156 atoms): 18 to 19 s each on one H100.", "ωB97M-V single point in our DFT code, with a search for lower electronic states, 2 runs (156 atoms): 38 to 52 s each on one H100.", "search for a molecule's low forms with the learned potential OrbMol-v2, 6 runs (2 to 5 atoms): 11 to 16 s each on 8 vCPUs (AMD EPYC, Intel Xeon).", "r²SCAN+rVV10 relaxation of a molecule in our DFT code, with the learned potential OrbMol-v2 choosing the steps, 6 runs (2 to 5 atoms): 10 to 43 s each on 16 vCPUs (AMD EPYC, Intel Xeon).", "r²SCAN+rVV10 single point of a molecule in our DFT code, with a search for lower electronic states, 6 runs (2 to 5 atoms): 32 to 95 s each on 8 vCPUs (AMD EPYC, Intel Xeon).", "rev-vdW-DF2 single point of a molecule in our DFT code, with a search for lower electronic states, 6 runs (2 to 5 atoms): 16 to 62 s each on 8 vCPUs (AMD EPYC, Intel Xeon).", "RPBE single point of a molecule in our DFT code, with a search for lower electronic states, 6 runs (2 to 5 atoms): 8 to 25 s each on 8 vCPUs (AMD EPYC, Intel Xeon).", "HSE06-D3(BJ) single point of a molecule in our DFT code, with a search for lower electronic states, 5 runs (2 to 5 atoms): 19 to 79 s each on 8 vCPUs (AMD EPYC, Intel Xeon).", "ωB97M-V single point of a molecule in our DFT code, with a search for lower electronic states, 4 runs (2 to 5 atoms): 66 to 215 s each on 8 vCPUs (AMD EPYC).", "HSE06-D3(BJ) single point in our DFT code, with a search for lower electronic states, 2 runs (151 atoms): 732 to 964 s each on 16 vCPUs (AMD EPYC, Intel Xeon).", "ωB97M-V single point in our DFT code, with a search for lower electronic states, 2 runs (151 atoms): 1,204 to 1,850 s each on 16 vCPUs (AMD EPYC, Intel Xeon).", "a run of our DFT code that needed more memory (5 atoms): 183 s on 8 vCPUs (Intel Xeon).", "ωB97M-V single point of a molecule in our DFT code, with a search for lower electronic states (5 atoms): 129 s on 16 vCPUs (Intel Xeon).", "HSE06-D3(BJ) single point of a molecule in our DFT code, with a search for lower electronic states (5 atoms): 10 s on one H200.", "ωB97M-V single point of a molecule in our DFT code, with a search for lower electronic states (5 atoms): 13 s on one H200."]}